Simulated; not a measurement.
{"formula": "Ce2US6", "space_group": "Immm", "property": "electric field gradients and quadrupole couplings", "method": {"name": "r²SCAN", "program": "dft", "known_error": "In our tests on 74 crystals, none a known magnet or with a U, 83 quadrupole couplings lay typically 10% from the measured ones, but small ones can be far off, and in four salts with nearly degenerate d orbitals Fe's Mössbauer splittings were mostly 1.6 to 3 times too large."}, "notes": ["The gradients are for atoms at rest. Vzz is the tensor's principal value of largest size. A coupling is the size of eQVzz/h, for the isotope's tabulated quadrupole moment Q (Stone, IAEA, INDC(NDS)-0833, 2021). A site's number counts its element's sites in the structure's order.", "Spin–orbit coupling is left out, which can move the gradients at and beside Ce and U. In our tests it moved some heavy elements' by next to nothing, and Bi's in Bi₂Se₃ by over half.", "The gradients are those of the magnetic state, whose order, uneven filling of the orbitals or slight distortion can give a site a gradient or an asymmetry that the structure's symmetry forbids. Where it makes a site's atoms differ, the largest is given. An NQR line leaves out the hyperfine field of that order, which would split it.", "The remaining notes are on the crystal's structure and ground state.", "r²SCAN leaves the 4f electron of trivalent Ce at the Fermi level, which can make an insulator a metal. A partly filled 4f shell has several states in r²SCAN, and a calculation can end in one that is up to 0.1 eV per atom above the lowest.", "A partly filled 5f shell has several states in r²SCAN, and a calculation can end in one that is up to 0.1 eV per atom above the lowest, with another gap and another ranking of the magnetic orders.", "The ground state's moments on uranium are the spins alone, without the orbital moments that spin–orbit coupling brings. The real moments on uranium, and their order, may be quite different, or they may vanish.", "r²SCAN puts the filled 5f levels of uranium too high and the empty ones too low, so the real gap may be much wider than r²SCAN's.", "r²SCAN can choose the wrong magnetic order, or give one to a crystal that really has none."], "caution": "The crystal's structure or ground state is in some doubt; see the notes after the results.", "structure": {"cell": {"a": 4.69, "b": 6.535, "c": 13.709}, "sites": [["Ce", "4i", 0, 0, 0.3348], ["U", "2a", 0, 0, 0], ["S", "4h", 0, 0.2568, 0.5], ["S", "8l", 0, 0.2492, 0.1641]], "relaxed_in": "r²SCAN", "starting_structure": "a calculated one from the Alexandria database"}, "values": {"sites": {"Ce": {"Vzz_1e21_V_per_m2": null}, "U": {"Vzz_1e21_V_per_m2": null}, "S1": {"Vzz_1e21_V_per_m2": 0.41, "asymmetry": 0.48, "Vzz_axis": "along a", "isotope": "33S", "quadrupole_coupling_size_MHz": 0.692, "highest_NQR_line_MHz": 0.359}, "S2": {"Vzz_1e21_V_per_m2": -0.22, "asymmetry": 0.63, "Vzz_axis": "towards a neighbouring U", "isotope": "33S", "quadrupole_coupling_size_MHz": 0.374, "highest_NQR_line_MHz": 0.199}}}, "ground_state": {"method": "r²SCAN", "program": "dft", "energy_above_hull_meV_per_atom": 41, "magnetic_order": "antiferromagnetic"}, "notes_on_the_results": {"notes": ["In 10²¹ V/m², Vzz comes out as +1.61 (asymmetry 0.57) at Ce and −10.5 (asymmetry 0.77) at U. That isn't given as a value, since the f shell may be partly filled, and this calculation can't be relied on for which of its orbitals are filled.", "By Löwdin's projections, S1's p orbital along the axis of Vzz holds 1.50 electrons, and the two across it 1.51 each on average; S2's p orbital along the axis of Vzz holds 1.51 electrons, and the two across it 1.52 each on average. These counts move charge from anions to cations, so they compare only between sites with like neighbours, and to about 0.03 electron. In our tests an imbalance of under 0.2 electron followed the gradient poorly.", "The remaining notes are on the crystal's structure and ground state.", "Relaxing the crystal in its magnetic order failed or led to another order, so its structure is not its own minimum.", "Its Ce comes out tetravalent, with no moment, which is doubtful in a compound without N, O, F or Cl: in our tests Ce was trivalent in all 30 such compounds that had a gap and a measured structure, though most of their formulas ask for that. So the real crystal, if it exists, may have moments on Ce, and then a narrower gap or none, whatever the method's usual error."]}, "run_times": {"this_property": ["r²SCAN single point with electric field gradients (18 atoms, 96 k-points, spin-polarised): 5.2 min on 16 vCPUs (Intel Xeon).", "r²SCAN single point (18 atoms, 96 k-points, spin-polarised): 6.0 min on 16 vCPUs (Intel Xeon).", "Together these used 3.0 vCPU-hours."]}}